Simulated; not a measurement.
{"formula": "PrNi", "space_group": "Cmcm", "property": "surface energy and work function", "of": {"face": "(0 1 0)", "termination": "Pr, with Ni at 0.74 Å beneath it as cut"}, "method": {"name": "r²SCAN on a slab", "program": "our DFT code", "known_error": "In our r²SCAN tests, work functions were 0.2 eV too low on average and up to 0.7 (37 faces of 16 crystals), and five elements' mean surface energies within 21% of measurement; compounds' are untested."}, "notes": ["The slab has no spin, so any moment that Ni would take up at the face is left out.", "The surface stress is rough: in our test on one face of a metal, it went from 0.8 to 1.9 N/m with the mesh and the thickness.", "The cut breaks 24.1 Pr–Pr (3.77 Å) and 12.0 Pr–Ni (3.16 Å) bonds per nm², for the two new faces together.", "The slab is bare and stoichiometric. A learned potential (PET-OMat) chose its cut and starting positions, from which r²SCAN relaxed it. A reconstruction may have been missed, and no other thickness was tried.", "The remaining notes are on the crystal's structure and ground state.", "Pr is calculated as trivalent, with its 4f electrons held in the core, so their moment and levels are left out. Its PAW file is pslibrary's, regenerated with an added f projector that was set by agreement with VASP."], "values": {"surface_energy_J_per_m2": 0.7, "work_function_eV": 2.46, "tensile_surface_stress_averaged_over_directions_N_per_m": 1.4, "outer_atoms_move_out_from_slab_middle_A": {"Pr": 0.04}}, "structure": {"cell": {"a": 3.856, "b": 10.713, "c": 4.311}, "sites": [["Pr", "4c", 0, 0.1369, 0.25], ["Ni", "4c", 0, 0.4322, 0.25]], "relaxed_in": "r²SCAN", "starting_structure": "a measured one from the Crystallography Open Database", "slab": {"atoms": 12, "thickness_A": 16.1, "surface_cell": {"a": 3.86, "b": 4.31, "gamma": 90.0}}}, "ground_state": {"method": "r²SCAN", "program": "our DFT code", "energy_above_hull_meV_per_atom": 0, "magnetic_order_without_4f_moments": "none"}, "run_times": {"this_property": ["The learned potential PET-OMat, first guess at the structure, which DFT may not use (4 atoms): 10 s on 4 vCPUs (AMD EPYC).", "The learned potential PET-OMat, screening and relaxations of candidate slabs, 3 runs (at most 112 atoms): from 30 s (1 face) to 1.9 min (12 faces) on 16 vCPUs (AMD EPYC), summing to 3.1 min.", "Our DFT code, r²SCAN relaxation in a fixed cell, 3 runs (cell with vacuum): from 16 s (12 atoms, 90 k-points, 4 steps) to 37 s (16 atoms, 63 k-points, 5 steps) on 16 vCPUs (Intel Xeon), summing to 90 s.", "Our DFT code, r²SCAN single point, 4 runs: from 11 s (4 atoms, 3,600 k-points) to 25 s (16 atoms, 130 k-points, cell with vacuum) on 16 vCPUs, summing to 74 s.", "Our DFT code, r²SCAN single point, 2 runs (4 atoms): 52 s (2,340 k-points) and 54 s (2,535 k-points) on 4 vCPUs (Intel Xeon).", "Together these used 1.7 vCPU-hours.", "These runs were for 3 cuts of its faces together."]}}